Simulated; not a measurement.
{"formula": "LiSrBO3", "space_group": "P2_1/c", "property": "phonon spectrum", "method": {"name": "harmonic phonons by finite displacements in r²SCAN", "program": "The DFT code for the forces and phonopy 4.13 for the interpolation, with our own scripts for the force constants and sums", "known_error": "In our tests of r²SCAN on insulators without moments, the highest optical frequency at Γ, without any longitudinal shift, was typically 1.3% from the measured one (91 crystals) and the entropy at 298 K 1.2% (62), with nine in ten within about 6 and 4%, but one soft polar mode was 30% too low."}, "notes": ["The force constants are from frozen waves at 8 distinct wavevectors, on a superlattice that is at least 12 Å across.", "The LO–TO splitting is from Born charges and ε∞ found by perturbation theory with r²SCAN.", "The optical frequencies at Γ are without the shift of the longitudinal modes.", "The sums over the modes are given whether or not the crystal survives to each temperature, and leave out anharmonicity and thermal expansion.", "An instability between the calculated wavevectors could be missed, as could a weak one to a uniform strain.", "The Debye temperature is that of a Debye spectrum with the same mean frequency, and can lie far from the usual one, which rests on the sound waves.", "The dispersion's lines are in the reciprocal axes of the conventional cell, and run from Γ up to the wave that doubles the primitive cell. A point with * is interpolated, which is least sure for the lowest branches, and can make a real mode imaginary. At ζ = 0 the longitudinal modes have their shift for that direction.", "Wavevectors q are in the reciprocal axes of the conventional cell.", "The remaining notes are on the crystal's structure and ground state.", "The gap in r²SCAN is typically 20 to 30% too narrow, by our tests."], "values": {"has_imaginary_modes": false, "highest_frequency_cm-1": 1366, "optical_frequencies_at_gamma_cm-1": [91, 96, 105, 120, 136, 140, 144, 148, 158, 161, 172, 173, 183, 185, 195, 202, 204, 205, 209, 215, 224, 234, 241, 250, 251, 258, 264, 270, 273, 296, 303, 305, 307, 332, 348, 349, 363, 451, 453, 455, 461, 470, 483, 485, 488, 594, 596, 601, 606, 606, 614, 616, 621, 757, 757, 765, 773, 923, 924, 927, 927, 1228, 1231, 1242, 1261, 1274, 1276, 1280, 1311], "highest_longitudinal_frequency_at_gamma_cm-1": 1366, "frequencies_at_zone_boundary_cm-1": {"q = (0, 1/2, 0)": [65, 65, 93, 93, 122, 122, 132, 132, 135, 135, 146, 146, 163, 163, 181, 181, 190, 190, 198, 198, 206, 206, 226, 226, 237, 237, 249, 249, 258, 258, 278, 278, 297, 297, 311, 311, 340, 340, 355, 355, 452, 452, 462, 462, 485, 485, 507, 507, 597, 597, 607, 607, 609, 609, 618, 618, 759, 759, 770, 770, 924, 924, 926, 926, 1231, 1231, 1241, 1241, 1280, 1280, 1348, 1348], "q = (1/2, 0, 1/2)": [66, 66, 76, 76, 103, 103, 125, 125, 141, 141, 151, 151, 156, 156, 176, 176, 186, 186, 203, 203, 220, 220, 226, 226, 234, 234, 241, 241, 262, 262, 284, 284, 288, 288, 327, 327, 340, 340, 359, 359, 450, 450, 458, 458, 474, 474, 518, 518, 596, 596, 602, 602, 614, 614, 617, 617, 760, 760, 777, 777, 922, 922, 929, 929, 1227, 1227, 1254, 1254, 1277, 1277, 1306, 1306], "q = (0, 0, 1/2)": [66, 66, 94, 94, 120, 120, 135, 135, 142, 142, 148, 148, 168, 168, 180, 180, 188, 188, 203, 203, 213, 213, 224, 224, 248, 248, 257, 257, 261, 261, 266, 266, 302, 302, 314, 314, 344, 344, 377, 377, 449, 449, 460, 460, 483, 483, 490, 490, 594, 594, 598, 598, 612, 612, 613, 613, 757, 757, 770, 770, 926, 926, 929, 929, 1229, 1229, 1273, 1273, 1284, 1284, 1330, 1330], "q = (1/2, 0, 0)": [75, 92, 108, 108, 117, 119, 122, 129, 136, 138, 142, 154, 157, 176, 184, 185, 186, 191, 201, 202, 212, 212, 222, 222, 226, 238, 242, 248, 257, 264, 278, 286, 288, 319, 329, 335, 339, 352, 355, 374, 447, 450, 452, 462, 471, 482, 489, 520, 592, 596, 601, 603, 605, 606, 612, 614, 758, 762, 769, 772, 924, 925, 930, 930, 1236, 1242, 1247, 1269, 1290, 1295, 1301, 1307], "q = (1/2, 1/2, 1/2)": [77, 77, 104, 104, 110, 110, 114, 114, 139, 139, 147, 147, 160, 160, 183, 183, 184, 184, 200, 200, 205, 205, 219, 219, 231, 231, 254, 254, 269, 269, 273, 273, 288, 288, 326, 326, 340, 340, 358, 358, 450, 450, 459, 459, 483, 483, 504, 504, 599, 599, 605, 605, 615, 615, 615, 615, 759, 759, 775, 775, 924, 924, 927, 927, 1229, 1229, 1243, 1243, 1274, 1274, 1334, 1334], "q = (0, 1/2, 1/2)": [81, 81, 112, 112, 116, 116, 128, 128, 146, 146, 166, 166, 168, 168, 181, 181, 182, 182, 189, 189, 211, 211, 224, 224, 237, 237, 251, 251, 266, 266, 289, 289, 289, 289, 314, 314, 352, 352, 355, 355, 449, 449, 459, 459, 487, 487, 492, 492, 594, 594, 604, 604, 609, 609, 613, 613, 758, 758, 769, 769, 927, 927, 928, 928, 1232, 1232, 1240, 1240, 1286, 1286, 1352, 1352], "q = (1/2, 1/2, 0)": [89, 89, 107, 107, 115, 115, 127, 127, 132, 132, 152, 152, 161, 161, 183, 183, 190, 190, 206, 206, 210, 210, 224, 224, 238, 238, 239, 239, 261, 261, 287, 287, 300, 300, 330, 330, 350, 350, 355, 355, 450, 450, 457, 457, 477, 477, 498, 498, 590, 590, 605, 605, 610, 610, 612, 612, 759, 759, 772, 772, 926, 926, 929, 929, 1232, 1232, 1244, 1244, 1278, 1278, 1342, 1342]}, "dispersion_cm-1": {"(ζ, 0, 0)": {"ζ = 0": [0, 0, 0, 91, 96, 105, 120, 136, 140, 144, 148, 158, 168, 172, 173, 183, 185, 202, 204, 205, 209, 215, 220, 224, 234, 250, 251, 258, 261, 270, 273, 292, 296, 303, 305, 318, 332, 349, 363, 372, 451, 453, 455, 461, 470, 483, 488, 526, 594, 596, 601, 606, 606, 614, 618, 621, 757, 765, 765, 773, 924, 924, 927, 927, 1231, 1242, 1261, 1265, 1274, 1276, 1311, 1318], "ζ = 1/4*": [49, 58, 91, 97, 108, 116, 119, 128, 139, 145, 146, 148, 160, 165, 180, 182, 192, 198, 199, 203, 210, 214, 222, 223, 240, 246, 247, 259, 259, 262, 269, 284, 288, 316, 323, 324, 335, 350, 359, 374, 449, 452, 453, 461, 471, 482, 489, 523, 593, 598, 598, 603, 606, 612, 616, 616, 759, 760, 770, 771, 924, 925, 928, 929, 1236, 1239, 1253, 1263, 1286, 1290, 1303, 1314], "ζ = 1/2": [75, 92, 108, 108, 117, 119, 122, 129, 136, 138, 142, 154, 157, 176, 184, 185, 186, 191, 201, 202, 212, 212, 222, 222, 226, 238, 242, 248, 257, 264, 278, 286, 288, 319, 329, 335, 339, 352, 355, 374, 447, 450, 452, 462, 471, 482, 489, 520, 592, 596, 601, 603, 605, 606, 612, 614, 758, 762, 769, 772, 924, 925, 930, 930, 1236, 1242, 1247, 1269, 1290, 1295, 1301, 1307]}, "(0, ζ, 0)": {"ζ = 0": [0, 0, 0, 92, 96, 105, 120, 138, 140, 144, 148, 158, 161, 173, 177, 183, 191, 195, 202, 204, 208, 209, 215, 234, 241, 249, 250, 251, 264, 266, 270, 273, 303, 303, 305, 307, 340, 348, 349, 363, 451, 453, 455, 470, 483, 485, 488, 528, 594, 597, 601, 606, 607, 614, 616, 621, 757, 764, 765, 773, 923, 924, 927, 927, 1228, 1231, 1242, 1261, 1274, 1280, 1311, 1366], "ζ = 1/4*": [34, 50, 76, 90, 106, 115, 124, 125, 136, 145, 148, 154, 163, 172, 175, 186, 189, 193, 196, 205, 206, 210, 217, 233, 240, 242, 248, 253, 259, 261, 272, 278, 299, 300, 307, 312, 340, 344, 350, 361, 451, 451, 458, 467, 484, 487, 492, 522, 594, 600, 600, 606, 612, 612, 613, 621, 757, 762, 768, 772, 924, 924, 926, 927, 1229, 1232, 1240, 1251, 1277, 1281, 1326, 1362], "ζ = 1/2": [65, 65, 93, 93, 122, 122, 132, 132, 135, 135, 146, 146, 163, 163, 181, 181, 190, 190, 198, 198, 206, 206, 226, 226, 237, 237, 249, 249, 258, 258, 278, 278, 297, 297, 311, 311, 340, 340, 355, 355, 452, 452, 462, 462, 485, 485, 507, 507, 597, 597, 607, 607, 609, 609, 618, 618, 759, 759, 770, 770, 924, 924, 926, 926, 1231, 1231, 1241, 1241, 1280, 1280, 1348, 1348]}, "(0, 0, ζ)": {"ζ = 0": [0, 0, 0, 91, 96, 105, 120, 136, 140, 144, 151, 158, 161, 172, 173, 183, 185, 202, 204, 205, 209, 212, 224, 225, 234, 250, 251, 258, 263, 270, 273, 285, 296, 303, 305, 308, 332, 349, 363, 394, 451, 453, 461, 470, 479, 483, 488, 489, 594, 596, 602, 606, 606, 614, 616, 621, 757, 758, 765, 773, 924, 924, 927, 927, 1231, 1242, 1261, 1274, 1276, 1278, 1311, 1349], "ζ = 1/4*": [34, 47, 88, 89, 108, 120, 120, 131, 136, 145, 147, 152, 161, 171, 177, 181, 191, 197, 198, 205, 212, 220, 221, 227, 239, 245, 251, 259, 262, 268, 268, 276, 301, 305, 307, 311, 336, 348, 365, 390, 450, 451, 460, 464, 482, 483, 488, 490, 593, 597, 600, 601, 608, 613, 615, 617, 757, 758, 767, 772, 925, 925, 928, 928, 1231, 1231, 1272, 1274, 1278, 1282, 1315, 1343], "ζ = 1/2": [66, 66, 94, 94, 120, 120, 135, 135, 142, 142, 148, 148, 168, 168, 180, 180, 188, 188, 203, 203, 213, 213, 224, 224, 248, 248, 257, 257, 261, 261, 266, 266, 302, 302, 314, 314, 344, 344, 377, 377, 449, 449, 460, 460, 483, 483, 490, 490, 594, 594, 598, 598, 612, 612, 613, 613, 757, 757, 770, 770, 926, 926, 929, 929, 1229, 1229, 1273, 1273, 1284, 1284, 1330, 1330]}}, "density_of_states": {"bin_width_cm-1": 100, "percent_of_modes": [4, 22, 20, 9, 10, 5, 8, 6, 0, 6, 0, 0, 8, 3]}, "mean_frequency_cm-1": 472, "mean_frequency_by_element_cm-1": {"Li": 414, "Sr": 143, "B": 901, "O": 459}, "debye_temperature_of_the_mean_frequency_K": 906, "widest_gap_cm-1": 292, "branch_groups": [{"branches": 40, "range_cm-1": [0, 396], "kinetic_energy_percent": {"O": 53, "Sr": 30, "Li": 12}}, {"branches": 8, "range_cm-1": [447, 543], "kinetic_energy_percent": {"Li": 87, "O": 11}}, {"branches": 8, "range_cm-1": [590, 622], "kinetic_energy_percent": {"O": 90}}, {"branches": 4, "range_cm-1": [756, 779], "kinetic_energy_percent": {"B": 77, "O": 21}}, {"branches": 4, "range_cm-1": [922, 931], "kinetic_energy_percent": {"O": 99}}, {"branches": 8, "range_cm-1": [1223, 1366], "kinetic_energy_percent": {"B": 74, "O": 26}}], "zero_point_energy_meV_per_atom": 87.9, "vibrational_free_energy_meV_per_atom": {"50 K": 88, "100 K": 86, "200 K": 78, "298 K": 64, "600 K": -14, "1000 K": -168}, "vibrational_entropy_J_per_K_mol_atoms": {"50 K": 1.0, "100 K": 4.2, "200 K": 11.4, "298 K": 17.4, "600 K": 31.1, "1000 K": 42.7}, "isochoric_heat_capacity_J_per_K_mol_atoms": {"50 K": 2.5, "100 K": 7.3, "200 K": 13.4, "298 K": 16.9, "600 K": 21.7, "1000 K": 23.6}, "isochoric_specific_heat_at_298_K_J_per_g_K": 0.661, "mean_on_site_force_constant_N_per_m": {"Li": 75, "Sr": 127, "B": 624, "O": 295}, "rms_displacement_along_one_axis_at_298_K_Å": {"Li": 0.11, "Sr": 0.084, "B": 0.081, "O": 0.097}, "rms_displacement_along_one_axis_at_0_K_Å": {"Li": 0.081, "Sr": 0.04, "B": 0.053, "O": 0.06}, "rms_displacement_by_axis_at_298_K_Å": {"Li": {"a": 0.111, "b": 0.103, "c": 0.11}, "Sr": {"a": 0.093, "b": 0.078, "c": 0.091}, "B": {"a": 0.088, "b": 0.078, "c": 0.083}, "O": {"a": 0.109, "b": 0.092, "c": 0.099}}}, "structure": {"cell": {"a": 6.478, "b": 6.699, "c": 7.682, "beta": 122.64}, "sites": [["Li", "4e", 0.0915, 0.0918, 0.1937], ["Sr", "4e", 0.3347, 0.6238, 0.135], ["B", "4e", 0.2359, 0.135, 0.9256], ["O", "4e", 0.0582, 0.1123, 0.7168], ["O", "4e", 0.2574, 0.5098, 0.5621], ["O", "4e", 0.3851, 0.1997, 0.4924]], "relaxed_in": "r²SCAN", "starting_structure": "a measured one from the Crystallography Open Database"}, "ground_state": {"method": "r²SCAN", "program": "dft", "energy_above_hull_meV_per_atom": 0, "magnetic_order": "none"}, "notes_on_the_results": {"notes": ["The zone's boundary is listed only where a wave doubles the cell. The softest mode there has 70% of its kinetic energy on Sr and 24% on O. Sr moves furthest."]}, "run_times": {"this_property": ["r²SCAN single point (24 atoms, 48 k-points): 17 s on 4 vCPUs (AMD EPYC).", "r²SCAN single point, 164 runs: from 6 s (24 atoms, 48 k-points) to 38 s (48 atoms, 24 k-points) on 16 vCPUs, summing to 49 min.", "r²SCAN DFPT permittivity and Born charges with their ground state (24 atoms, 36 k-points, further k-points of its own for the field's response): 25 s on 16 vCPUs (Intel Xeon).", "phonopy, phonon spectrum and thermal properties from given force constants (24 atoms): 7 s on 4 vCPUs (AMD EPYC).", "phonopy, phonon density of states from given force constants (24 atoms): 3 s on 4 vCPUs (AMD EPYC).", "phonopy, phonon dispersion from given force constants (24 atoms): 3 s on 4 vCPUs (AMD EPYC).", "Together these used 13 vCPU-hours."]}}